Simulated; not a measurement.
{"formula": "Na3In(PO4)2", "space_group": "C2/m", "property": "relaxed structure and formation energy", "method": {"name": "r²SCAN", "program": "dft", "known_error": "On oxides and halides in our tests, it missed measured formation enthalpies by 0.07 eV per atom and volumes by 1% on average. Its competing phases and elements may have used any of our builds. Put on one zero, their energies agreed within 0.13 meV per atom in nine of ten, but about one magnetic run in fifty ended in another state."}, "notes": ["A learned potential took the relaxation's first steps, and DFT finished it. No distortion of lower symmetry was looked for, except any that an order of spins or orbitals brings, so the crystal may be unstable against one.", "The hull is built from a list of measured and predicted phases of these elements, in the same method. Most of those were relaxed by a learned potential and then loosely by DFT, which in a few left the potential's cell as it was.", "A label such as Na1 counts that element's sites, in the structure's order.", "The formation energy is relative to bcc Na, tetragonal In, black P (measured enthalpies usually start from red P or else from white P, which lies higher) and O₂ molecules.", "The gap in r²SCAN is typically 20 to 30% too narrow, by our tests."], "caution": "Some of these results are doubtful; see the notes after them.", "structure": {"cell": {"a": 8.636, "b": 5.465, "c": 7.023, "beta": 90.14}, "sites": [["Na", "2a", 0, 0, 0], ["Na", "4i", 0.3104, 0, 0.7852], ["In", "2c", 0, 0, 0.5], ["P", "4i", 0.3469, 0, 0.2774], ["O", "4i", 0.2454, 0, 0.4571], ["O", "4i", 0.2494, 0, 0.0989], ["O", "8j", 0.0452, 0.2701, 0.7214]], "relaxed_in": "r²SCAN", "before_relaxation": {"source": "a measured one from the Crystallography Open Database", "space_group": "P2_1/m", "cell": {"a": 7.048, "b": 5.455, "c": 8.634, "beta": 90.29}, "sites": [["Na", "2e", 0.002, 0.25, 0.251], ["Na", "2e", 0.214, 0.25, 0.939], ["Na", "2e", 0.786, 0.25, 0.559], ["In", "2e", 0.5, 0.25, 0.25], ["P", "2e", 0.278, 0.25, 0.596], ["P", "2e", 0.721, 0.25, 0.903], ["O", "2e", 0.083, 0.25, 0.509], ["O", "2e", 0.463, 0.25, 0.498], ["O", "2e", 0.551, 0.25, 0.007], ["O", "2e", 0.891, 0.25, 0.006], ["O", "4f", 0.278, 0.006, 0.699], ["O", "4f", 0.285, 0.531, 0.209]]}}, "values": {"formation_energy_eV_per_atom": -2.376, "energy_above_hull_meV_per_atom": 0, "cohesive_energy_eV_per_atom": 4.89, "band_gap_eV": 4.24, "gap_is_direct": false, "least_direct_gap_eV": 4.53, "density_g_per_cm3": 3.74, "volume_Å3_per_atom": 11.84, "magnetic_order": "none", "dimensions_of_bonding": 3, "is_polar": false, "nearest_neighbours_Å": {"P–O": 1.51, "In–O": 2.14, "Na–O": 2.26}, "neighbours": {"Na1": "6 O (2 at 2.26 and 4 at 2.48 Å) [NaO₆ octahedron, angles 73 to 107°]", "Na2": "8 O (4 at 2.27 to 2.43 and 4 at 2.76 to 2.90 Å) [2 more O at 3.25 Å]", "In": "6 O (2 at 2.14 and 4 at 2.18 Å) [InO₆ octahedron, angles 85 to 95°]", "P": "4 O (1 at 1.51, 1 at 1.54 and 2 at 1.56 Å)", "O1": "1 P at 1.54 Å, 1 In at 2.14 Å and 1 Na at 2.37 Å", "O2": "1 P at 1.51 Å and 4 Na (1 at 2.26, 1 at 2.27 and 2 at 2.90 Å)", "O3": "1 P at 1.56 Å, 1 In at 2.18 Å and 3 Na (1 at 2.43, 1 at 2.48 and 1 at 2.76 Å)"}, "shortest_distances_of_other_pairs_Å": {"Na–P": 2.99, "Na–Na": 3.08, "Na–In": 3.34}, "lowest_mixture_of_other_formulas": [{"formula": "Na3In2(PO4)3", "space_group": "C2/c", "share_of_atoms": 0.714, "formation_energy_eV_per_atom": -2.359, "structure_is_from": "the Materials Project"}, {"formula": "Na3PO4", "space_group": "P-42_1c", "share_of_atoms": 0.286, "formation_energy_eV_per_atom": -2.371, "structure_is_from": "the Materials Project"}], "energy_above_that_mixture_meV_per_atom": -14}, "measured": ["The calculation began from the structure of COD 1522330 (Journal of Solid State Chemistry 149, 99, 2000).", "Measured on Na3InP2O8 (P21/m): volume 11.85 Å³/atom (diffraction)."], "notes_on_the_results": {"notes": ["The crystal's relaxation began in space group P2_1/m with 28 atoms in the primitive cell, and ended within 0.03 Å of the higher symmetry of space group C2/m.", "Through its 6 O, Na1 shares faces with 2 Na, edges with 4 Na and 2 In, and corners with 6 P. Through its 8 O, Na2 shares faces with 1 Na and 1 In, edges with 4 Na and 3 P, and corners with 6 Na, 2 In and 2 P. Through its 6 O, In shares faces with 2 Na, edges with 2 Na, and corners with 4 Na and 6 P. Through its 4 O, P shares edges with 3 Na, and corners with 5 Na and 3 In.", "Another structure of this formula, a measured one (COD 4030816) in space group P2_1/c, lies 1 meV per atom above the crystal, which counts as a tie, and has nearly the same volume.", "The relaxed crystal is itself among the listed phases, one from the Materials Project, and the Materials Project or the COD lists a sample in that entry's space group, which needn't be the relaxed crystal's.", "No moments survive from a start with parallel spins.", "The band gap is indirect, from the zone-boundary point k = (1, 0, 0) to Γ. The least direct gap lies at Γ. Here k is in the reciprocal axes of the conventional cell."]}, "run_times": {"relaxation_and_ground_state": ["The learned potential PET-MAD, first guess at the structure, which DFT may not use (28 atoms): 12 s on 4 vCPUs (Intel Xeon).", "r²SCAN single point (28 atoms, 32 k-points, spin-polarised): 9 s on 16 vCPUs (AMD EPYC).", "r²SCAN single point, 2 runs (14 atoms): 14 s (64 k-points, spin-polarised) and 16 s (240 k-points) on 4 vCPUs (AMD EPYC).", "r²SCAN relaxation, 3 runs: from 6 s (14 atoms, 64 k-points, 2 steps) to 19 s (28 atoms, 32 k-points, 9 steps) on 16 vCPUs (AMD EPYC), summing to 40 s.", "r²SCAN single point with band energies (14 atoms, 64 k-points, bands at 113 k-points): 5 s on 16 vCPUs (AMD EPYC).", "r²SCAN single point with band energies (14 atoms, 64 k-points, bands at 10 k-points): 8 s on 4 vCPUs (AMD EPYC).", "Together these used 18 vCPU-minutes."]}}